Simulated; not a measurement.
{"formula": "NaMn3(HPO4)2(PO4)", "space_group": "C2/c", "property": "altermagnetism and spin splitting", "method": {"name": "r²SCAN+U (U = 1.7 eV on Mn)", "program": "dft", "known_error": "Its classing of a given order agreed with a second analysis for all 137 antiferromagnets in our tests, so it is as sure as the calculated order and structure."}, "notes": ["These values belong to the calculated collinear order, which may well not be the real one, and another order would have others.", "The remaining notes are on the crystal's structure and ground state.", "In our tests on oxides of divalent Mn or Ni, the gap in r²SCAN with a U was mostly too narrow, by up to 1.8 eV.", "r²SCAN+U can choose the wrong magnetic order, or give one to a crystal that really has none."], "caution": "The crystal's structure or ground state is in some doubt; see the notes after the results.", "structure": {"cell": {"a": 12.191, "b": 12.395, "c": 6.662, "beta": 114.63}, "sites": [["Na", "4e", 0, 0.0498, 0.25], ["Mn", "4e", 0, 0.7189, 0.25], ["Mn", "8f", 0.2145, 0.1618, 0.6337], ["H", "8f", 0.1242, 0.4921, 0.812], ["P", "4e", 0, 0.3192, 0.25], ["P", "8f", 0.2121, 0.1093, 0.1099], ["O", "8f", 0.0374, 0.2466, 0.4581], ["O", "8f", 0.1048, 0.3924, 0.2621], ["O", "8f", 0.1492, 0.0012, 0.0918], ["O", "8f", 0.1502, 0.4119, 0.8475], ["O", "8f", 0.1539, 0.1726, 0.8933], ["O", "8f", 0.212, 0.1751, 0.3026]], "relaxed_in": "r²SCAN+U (U = 1.7 eV on Mn)", "starting_structure": "a calculated one from the Materials Project"}, "values": {"is_altermagnet": false, "largest_spin_moment_within_a_sphere_μB": 4.31, "best_other_order_less_best_altermagnet_meV_per_magnetic_atom": -3.3}, "ground_state": {"method": "r²SCAN+U", "program": "dft", "energy_above_hull_meV_per_atom": 0, "magnetic_order": "antiferromagnetic", "kind_of_order_is_decided_in_this_method": false}, "notes_on_the_results": {"notes": ["In the calculated order, spins are opposed in all of the Mn2–Mn2 pairs at 3.16 Å and in none of the Mn1–Mn2 pairs at 3.36 Å. An element's sites are numbered as they come in the structure. The real crystal's pattern can be another.", "It isn't an altermagnet, since an inversion takes one spin's atoms to the other's, which makes the two spins' bands the same at every k-point. Of the orders that were searched, the best altermagnet lies 3.3 meV per Mn higher. That compares the best order of each sort on the structure and k-points of the search's rougher runs, and so leaves out what each gains by relaxing.", "The remaining notes are on the crystal's structure and ground state.", "The magnetic order is undecided, since the lowest states are too close to rank with confidence.", "The gap depends on the order: in r²SCAN+U and on the same k-points, another state, with a net moment of 5.0 μB per formula unit, has a gap that is 0.06 eV wider."]}}